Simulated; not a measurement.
{"material": "amorphous Al₆₀Si₄₀ oxynitride with 10% N", "family": "silicate glasses and oxynitrides", "design": {"base": "Si", "second": "Al", "second_percent": 60, "third": null, "third_percent": 0, "fourth": null, "fourth_percent": 0, "nitrogen": 10}, "nominal_atomic_percent": {"Al": 22.91, "N": 6.18, "O": 55.64, "Si": 15.27}, "method": "The learned potential PET-MAD-S 1.6 cooled 6 melts of about 98 atoms (starting temperature 3700 to 4300 K) at 82 to 94 K/ps, with its pressure corrected to DFT's, to 45% of their starting temperature, and then to 300 K in a few ps. r²SCAN+rVV10 then relaxed each glass's atoms and volume at 0 K. Springs kept the hot anions from pairing. So fast a quench leaves more disorder than a real glass has, and the composition may really crystallise or unmix. VASP then calculated the cells in r²SCAN+rVV10 at one k-point, without spin. A cell counts as relaxed if no force is over 0.15 eV/Å. A learned potential proposes how the ions follow a strain or a field, and directions in which it slides are pinned. That can leave one cell's modulus a fifth too high. The moduli are Voigt's averages, an upper bound. Neighbours are counted within 1.32 times the cation's usual distance to its three nearest anions, and their means are over the cations. The mean bond length averages each kind of bond's median. The formation energy is from the elements' crystals and molecules, whose runs had their own cutoff and k-meshes, with no correction. The electrons' responses are plain r²SCAN's. The spectrum is of independent electrons on a finer mesh, with the empty bands raised by HSE06's shift. Tauc's line is fitted where α is 30,000 to 200,000 per cm, and no gap is given where it ends well below the cells' lowest transitions. The index is at 633 nm, from ε∞ in a finite field, with that spectrum's dispersion.", "check_against_measurements": {"summary": "Against measurements on dense films and bulk glasses of oxides and oxynitrides, this method's mean error, and its root-mean-square error in a change, were: density 1% low and 5% (45 cases); Young's modulus 18% low and 21% (29 cases); index 1% high and 3% (34 cases); dielectric constant κ 3% low and 37% (76 cases); Tauc gap 13% low and 23% (31 cases, and 1 with no value). Over amorphous materials of all sorts, they were 1% high and 2% for 50 bond lengths, and 1% high and 13% for 53 coordination numbers. No formation energy or thermal conductivity was compared.", "properties": {"density": {"bar": "met", "least_change_taken_as_resolved": "12%"}, "Young's modulus": {"bar": "missed, with an error in a change of 21% (23% among films), against a bar of 11% and 64% for predicting no change", "least_change_taken_as_resolved": "26%"}, "refractive index": {"bar": "missed, with an error in a change of 4.1% among films, against a bar of 3.5% and 19% for predicting no change", "least_change_taken_as_resolved": "7%"}, "dielectric constant κ": {"bar": "missed, with an error in a change of 37% (45% among films), against a bar of 15% and 90% for predicting no change", "least_change_taken_as_resolved": "45%"}, "Tauc gap": {"bar": "missed, with an error in a change of 23%, against a bar of 9% and 39% for predicting no change", "least_change_taken_as_resolved": "26%"}, "mean bond length": {"bar": "missed, with an error in a change of 2.7% among films, against a bar of 2% and 22% for predicting no change", "least_change_taken_as_resolved": "4%"}, "mean coordination number": {"bar": "missed, with an error in a change of 13% (15% among films), against a bar of 10% and 69% for predicting no change", "least_change_taken_as_resolved": "17%"}}}, "density_g_per_cm3": {"mean": 2.931, "standard_error": 0.024, "cells": 6}, "youngs_modulus_gpa": {"mean": 132.604, "standard_error": 3.923, "cells": 6}, "refractive_index": {"mean": 1.664, "standard_error": 0.009, "cells": 4}, "static_dielectric_constant": {"mean": 7.408, "standard_error": 0.234, "cells": 4}, "tauc_gap_ev": {"mean": 5.754, "standard_error": 0.097, "cells": 4}, "mean_coordination": {"mean": 4.281, "standard_error": 0.031, "cells": 6}, "mean_bond_length_angstrom": {"mean": 1.754, "standard_error": 0.005, "cells": 6}, "formation_energy_ev_per_atom": {"mean": -2.874, "standard_error": 0.004, "cells": 6}, "reuss_lower_bound_on_youngs_modulus_gpa": 117.112, "neighbours": {"Al": {"N": {"number": 0.44, "median_distance_angstrom": 1.878}, "O": {"number": 4.022, "median_distance_angstrom": 1.814}}, "N": {"Al": {"number": 1.639, "median_distance_angstrom": 1.878}, "Si": {"number": 1.639, "median_distance_angstrom": 1.711}}, "O": {"Al": {"number": 1.648, "median_distance_angstrom": 1.814}, "Si": {"number": 0.924, "median_distance_angstrom": 1.632}}, "Si": {"N": {"number": 0.656, "median_distance_angstrom": 1.711}, "O": {"number": 3.356, "median_distance_angstrom": 1.632}}}, "spectrum": {"note": "Near and below the gap it includes the defect states that so fast a quench leaves.", "photon_energy_ev": [4.8, 5.3, 5.8, 6.3, 6.8, 7.3, 7.8, 8.3, 8.8], "epsilon_2": [0.0, 0.015, 0.031, 0.084, 0.179, 0.396, 0.608, 0.827, 1.093]}, "notes_on_the_results": {"remarks": ["HSE06's highest filled and lowest empty levels at Γ, which may be a defect's, lie 5.10, 4.90, 4.89, 4.53 eV apart in the cells. It puts the six levels on each side of the gap 1.06 eV further apart, on average, than r²SCAN does.", "Tauc's line is fitted to the cells' mean r²SCAN spectrum of independent electrons, raised by that much, where α is 30,000 to 200,000 cm⁻¹. α first reaches 10,000 cm⁻¹ at 6.10 eV and 100,000 cm⁻¹ at 7.65 eV.", "The cells' own indices are 1.655, 1.649, 1.662, 1.690, and those cells' mean density is 2.931 g/cm³."]}, "run_times": ["melt and quench on the learned potential PET-MAD-S 1.6 (with VASP's single points, to correct its pressure), 6 runs (97 to 102 atoms): 3,773 to 4,418 s each on 4 vCPUs (AMD EPYC, Intel Xeon).", "r²SCAN+rVV10 relaxation in VASP, 6 runs (97 to 102 atoms): 157 to 330 s each on 16 vCPUs (AMD EPYC, Intel Xeon).", "r²SCAN response to a field in VASP, 4 runs (97 to 102 atoms): 353 to 695 s each on 16 vCPUs (AMD EPYC, Intel Xeon).", "r²SCAN+rVV10 force constants in VASP, 4 runs (97 to 102 atoms): 427 to 609 s each on 16 vCPUs (AMD EPYC, Intel Xeon).", "r²SCAN+rVV10 elastic constants in VASP, 6 runs (97 to 102 atoms): 494 to 707 s each on 16 vCPUs (AMD EPYC, Intel Xeon).", "HSE06 levels in VASP, 4 runs (97 to 102 atoms): 66 to 121 s each on 16 vCPUs (AMD EPYC, Intel Xeon).", "r²SCAN optical spectrum in VASP, 4 runs (97 to 102 atoms): 246 to 450 s each on 16 vCPUs (AMD EPYC, Intel Xeon)."]}